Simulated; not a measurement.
{"formula": "Sn(PO4)(OH)", "space_group": "P-1", "property": "spin–orbit splittings at the band edges", "method": {"name": "r²SCAN with spin–orbit coupling", "program": "dft", "known_error": "In our tests on 11 semiconductors with no atom heavier than tellurium, r²SCAN's split-off energies were typically 5% under the measured ones (in Carrier and Wei, arXiv:cond-mat/0403409), while its gaps are usually too narrow, and its spin splittings have had only one test against measurement (Sakano et al., arXiv:1205.3005)."}, "notes": ["The bands, and so the gap, were made self-consistent with spin–orbit coupling, with no atom moved.", "The crystal has an inversion, which with time reversal keeps every level twofold, so no band's spins are split.", "The remaining notes are on the crystal's structure and ground state.", "The gap in r²SCAN is typically 20 to 30% too narrow, by our tests."], "structure": {"cell": {"a": 5.286, "b": 5.315, "c": 7.49, "alpha": 106.47, "beta": 108.16, "gamma": 98.58}, "sites": [["Sn", "1a", 0, 0, 0], ["Sn", "1h", 0.5, 0.5, 0.5], ["H", "2i", 0.14, 0.5189, 0.1903], ["P", "2i", 0.406, 0.0716, 0.7387], ["O", "2i", 0.1552, 0.3651, 0.237], ["O", "2i", 0.2686, 0.153, 0.8904], ["O", "2i", 0.2741, 0.8266, 0.1503], ["O", "2i", 0.3199, 0.7625, 0.6368], ["O", "2i", 0.3243, 0.2102, 0.5842]], "relaxed_in": "r²SCAN", "starting_structure": "a calculated one from the Materials Project"}, "values": {"r²SCAN_gap_without_the_coupling_eV": 4.11, "r²SCAN_gap_with_the_coupling_eV": 4.11, "valence_top_at": "Γ", "conduction_bottom_at": "Γ", "valence_spin_splitting_meV": 0, "valence_spin_splitting_coefficient_α_eV_Å": 0, "conduction_spin_splitting_meV": 0, "conduction_spin_splitting_coefficient_α_eV_Å": 0}, "ground_state": {"method": "r²SCAN", "program": "dft", "energy_above_hull_meV_per_atom": 9, "magnetic_order": "none"}, "notes_on_the_results": {"notes": ["Without the coupling, neither edge is a threefold level that lies clear of the other bands, so no split-off energy is given.", "The remaining notes are on the crystal's structure and ground state.", "The crystal lies 9 meV per atom above another structure of this formula, one built by analogy with a form of HSiPO₅, in space group P2_1/c."]}, "run_times": {"this_property": ["r²SCAN+SOC single point with band energies (16 atoms, 60 k-points, with a search for the band edges over many further k-points): 10 s on 16 vCPUs (AMD EPYC)."]}}